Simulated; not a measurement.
{"material": "amorphous Hf₀.₉Al₀.₁O₁.₆₇N₀.₁₉ on GaN", "family": "amorphous insulators on GaN and silicon carbide", "design": {"channel": "GaN", "host": "Hf", "guest": "Al", "share": 0.1, "nitrogen": 0.1}, "what": "one periodic stack of amorphous Hf₀.₉Al₀.₁O₁.₆₇N₀.₁₉ and GaN(0001), with two interfaces", "formula": "Al4Ga120Hf34H18N128O71", "method": "Quenched from the melt with the learned potential PET-MAD, and partly relaxed in r²SCAN with the channel's inner planes held. The barriers use this stack's line-up, HSE06 edges for the channel, and dielectric-dependent PBE0 edges for the vibrating glass. The channel is two mirrored halves, whose backs are capped with hydrogen and face each other across a gap.", "check_against_measurements": {"summary": "Barriers for holes were compared with 18 photoemission values from three groups, mostly of simple oxides on GaN. A change of insulator within one group's values was 0.63 eV off, against 1.03 eV for predicting no change, but among the metal oxides alone it was hardly better than predicting no change. Barriers for electrons failed the same check (1.6 eV off, no better than no change), and oxynitrides, the interface's own dipole and the other properties are unchecked.", "properties": {"barrier for holes": {"bar": "missed, with an error in a change of 0.63 eV, where 0.5 was allowed and predicting no change gives 1.03", "least_change_taken_as_resolved": "0.65 eV"}}, "failed": {"barrier for electrons": "an error in a change of 1.63 eV, against a bar of 0.50 and 1.60 for predicting no change"}}, "known_limit": "Against 12 measured cases on GaN and SiC, ten of this method's conduction edges were within about 0.8 eV, as often high as low. MgO's was about 3 eV too low, and that of an oxide of Al and Ti 1.5 eV too high. So a change in the barrier for electrons between insulators was no better than predicting none.", "caveats": ["By our own rule, a cell is partly crystallised if its cations' strongest Bragg peak is over half a perfect crystal's. Glassy ones have 0.15 to 0.4 of it, and some lie between.", "The hybrid's gaps of these glasses can miss those of real films by about 2 eV either way. Silica's is 9.9 eV against a measured 8.9 (Afanas'ev and Stesmans, 2000), and MgO's barriers on GaN are 2.3 eV for holes and 0.1 for electrons, against a measured 1.2 and 2.8 (Supardan and colleagues, 2019)."], "against_photoemission": "This very pair wasn't compared. In the check's HfO₂ on GaN, the barrier for holes is 0.31 eV above the median of 2 series of measurements (whose values span 1.3 eV). Nitrogen moves the valence edge, and this design may miss by another amount.", "quench_ps": 13.8, "partly_crystallised": false, "strongest_bragg_peak_of_the_cations": 0.329, "barriers_ev": {"electrons": 1.818, "holes": 0.542}, "r2scan_gap_at_one_k_point_ev": 2.046, "largest_force_left_ev_angstrom": 0.069, "structure_from_learned_potential": {"lattice_angstrom": [[9.567, 5.524, 0.0], [-9.567, 5.524, 0.0], [0.0, 0.0, 44.276]], "sites_fractional": [["Ga", 0.9973, 0.4991, 0.6333], ["Ga", 0.1596, 0.8346, 0.6364], ["Ga", 0.9948, 0.0039, 0.6338], ["Ga", 0.1654, 0.3352, 0.6314], ["Ga", 0.3313, 0.6701, 0.6312], ["Ga", 0.3314, 0.1659, 0.6343], ["Ga", 0.4939, 0.4968, 0.6338], ["Ga", 0.6638, 0.8316, 0.6329], ["Ga", 0.4975, 0.001, 0.6338], ["Ga", 0.6637, 0.3314, 0.6316], ["Ga", 0.8267, 0.6629, 0.6315], ["Ga", 0.8298, 0.1646, 0.6337], ["N", 0.1628, 0.6704, 0.6194], ["N", 0.3298, 0.9986, 0.6201], ["N", 0.1647, 0.1662, 0.6196], ["N", 0.3326, 0.5029, 0.6183], ["N", 0.4983, 0.8363, 0.6187], ["N", 0.4965, 0.3311, 0.6188], ["N", 0.6602, 0.6629, 0.6188], ["N", 0.8289, 0.9994, 0.6187], ["N", 0.6638, 0.165, 0.6191], ["N", 0.8311, 0.4985, 0.6187], ["N", 0.9933, 0.8343, 0.6198], ["N", 0.9959, 0.3308, 0.6188], ["Ga", 0.1659, 0.6678, 0.5752], ["Ga", 0.3327, 0.9995, 0.5757], ["Ga", 0.1666, 0.1661, 0.5751], ["Ga", 0.3339, 0.5006, 0.5744], ["Ga", 0.5001, 0.8343, 0.5747], ["Ga", 0.4992, 0.3328, 0.5749], ["Ga", 0.6655, 0.6661, 0.5748], ["Ga", 0.833, 0.0, 0.5749], ["Ga", 0.6663, 0.1659, 0.5749], ["Ga", 0.8335, 0.4998, 0.5746], ["Ga", 0.9999, 0.8339, 0.5754], ["Ga", 0.9991, 0.3328, 0.5748], ["N", 0.0, 0.5, 0.5606], ["N", 0.1667, 0.8333, 0.5606], ["N", 0.0, 0.0, 0.5606], ["N", 0.1667, 0.3333, 0.5606], ["N", 0.3333, 0.6667, 0.5606], ["N", 0.3333, 0.1667, 0.5606], ["N", 0.5, 0.5, 0.5606], ["N", 0.6667, 0.8333, 0.5606], ["N", 0.5, 0.0, 0.5606], ["N", 0.6667, 0.3333, 0.5606], ["N", 0.8333, 0.6667, 0.5606], ["N", 0.8333, 0.1667, 0.5606], ["Ga", 0.0, 0.5, 0.5164], ["Ga", 0.1667, 0.8333, 0.5164], ["Ga", 0.0, 0.0, 0.5164], ["Ga", 0.1667, 0.3333, 0.5164], ["Ga", 0.3333, 0.6667, 0.5164], ["Ga", 0.3333, 0.1667, 0.5164], ["Ga", 0.5, 0.5, 0.5164], ["Ga", 0.6667, 0.8333, 0.5164], ["Ga", 0.5, 0.0, 0.5164], ["Ga", 0.6667, 0.3333, 0.5164], ["Ga", 0.8333, 0.6667, 0.5164], ["Ga", 0.8333, 0.1667, 0.5164], ["N", 0.1667, 0.6667, 0.5019], ["N", 0.3333, 1.0, 0.5019], ["N", 0.1667, 0.1667, 0.5019], ["N", 0.3333, 0.5, 0.5019], ["N", 0.5, 0.8333, 0.5019], ["N", 0.5, 0.3333, 0.5019], ["N", 0.6667, 0.6667, 0.5019], ["N", 0.8333, 1.0, 0.5019], ["N", 0.6667, 0.1667, 0.5019], ["N", 0.8333, 0.5, 0.5019], ["N", 0.0, 0.8333, 0.5019], ["N", 1.0, 0.3333, 0.5019], ["Ga", 0.1667, 0.6667, 0.4577], ["Ga", 0.3333, 1.0, 0.4577], ["Ga", 0.1667, 0.1667, 0.4577], ["Ga", 0.3333, 0.5, 0.4577], ["Ga", 0.5, 0.8333, 0.4577], ["Ga", 0.5, 0.3333, 0.4577], ["Ga", 0.6667, 0.6667, 0.4577], ["Ga", 0.8333, 1.0, 0.4577], ["Ga", 0.6667, 0.1667, 0.4577], ["Ga", 0.8333, 0.5, 0.4577], ["Ga", 0.0, 0.8333, 0.4577], ["Ga", 1.0, 0.3333, 0.4577], ["N", 0.0, 0.5, 0.4433], ["N", 0.1667, 0.8333, 0.4433], ["N", 0.0, 0.0, 0.4433], ["N", 0.1667, 0.3333, 0.4433], ["N", 0.3333, 0.6667, 0.4433], ["N", 0.3333, 0.1667, 0.4433], ["N", 0.5, 0.5, 0.4433], ["N", 0.6667, 0.8333, 0.4433], ["N", 0.5, 0.0, 0.4433], ["N", 0.6667, 0.3333, 0.4433], ["N", 0.8333, 0.6667, 0.4433], ["N", 0.8333, 0.1667, 0.4433], ["Ga", 0.0, 0.5, 0.3991], ["Ga", 0.1667, 0.8333, 0.3991], ["Ga", 0.0, 0.0, 0.3991], ["Ga", 0.1667, 0.3333, 0.3991], ["Ga", 0.3333, 0.6667, 0.3991], ["Ga", 0.3333, 0.1667, 0.3991], ["Ga", 0.5, 0.5, 0.3991], ["Ga", 0.6667, 0.8333, 0.3991], ["Ga", 0.5, 0.0, 0.3991], ["Ga", 0.6667, 0.3333, 0.3991], ["Ga", 0.8333, 0.6667, 0.3991], ["Ga", 0.8333, 0.1667, 0.3991], ["N", 0.1667, 0.6667, 0.3846], ["N", 0.3333, 1.0, 0.3846], ["N", 0.1667, 0.1667, 0.3846], ["N", 0.3333, 0.5, 0.3846], ["N", 0.5, 0.8333, 0.3846], ["N", 0.5, 0.3333, 0.3846], ["N", 0.6667, 0.6667, 0.3846], ["N", 0.8333, 1.0, 0.3846], ["N", 0.6667, 0.1667, 0.3846], ["N", 0.8333, 0.5, 0.3846], ["N", 0.0, 0.8333, 0.3846], ["N", 1.0, 0.3333, 0.3846], ["H", 0.3333, 1.0, 0.3616], ["H", 0.1667, 0.1667, 0.3616], ["H", 0.3333, 0.5, 0.3616], ["H", 0.5, 0.8333, 0.3616], ["H", 0.6667, 0.6667, 0.3616], ["H", 0.6667, 0.1667, 0.3616], ["H", 0.8333, 0.5, 0.3616], ["H", 0.0, 0.8333, 0.3616], ["H", 1.0, 0.3333, 0.3616], ["Ga", 0.0113, 0.5002, 0.0007], ["Ga", 0.1697, 0.8345, 0.0006], ["Ga", 0.0043, 0.006, 0.9988], ["Ga", 0.1717, 0.3319, 0.0024], ["Ga", 0.3427, 0.6705, 0.0031], ["Ga", 0.3347, 0.1647, 0.0017], ["Ga", 0.5036, 0.5012, 0.0002], ["Ga", 0.6744, 0.8368, 0.9998], ["Ga", 0.5016, 0.9993, 0.9998], ["Ga", 0.6674, 0.3303, 0.9982], ["Ga", 0.8385, 0.668, 0.9988], ["Ga", 0.8328, 0.1664, 0.0], ["N", 0.1729, 0.6682, 0.0154], ["N", 0.3363, 0.999, 0.015], ["N", 0.17, 0.1656, 0.0156], ["N", 0.3377, 0.5007, 0.0157], ["N", 0.5088, 0.838, 0.0148], ["N", 0.5036, 0.3336, 0.014], ["N", 0.6728, 0.6687, 0.0143], ["N", 0.8377, 0.0033, 0.0144], ["N", 0.6668, 0.1658, 0.0145], ["N", 0.8385, 0.4987, 0.0122], ["N", 0.0013, 0.8369, 0.0136], ["N", 0.0022, 0.3306, 0.0145], ["Ga", 0.1673, 0.667, 0.0592], ["Ga", 0.3338, 0.9996, 0.0589], ["Ga", 0.1666, 0.1658, 0.0592], ["Ga", 0.3343, 0.5, 0.0594], ["Ga", 0.502, 0.8349, 0.0589], ["Ga", 0.5009, 0.3336, 0.0584], ["Ga", 0.6679, 0.6673, 0.0584], ["Ga", 0.8341, 0.0005, 0.0584], ["Ga", 0.6666, 0.1666, 0.0585], ["Ga", 0.8336, 0.4997, 0.0577], ["Ga", 0.9997, 0.8341, 0.0581], ["Ga", 0.9998, 0.3327, 0.0588], ["N", 0.0, 0.5, 0.0731], ["N", 0.1667, 0.8333, 0.0731], ["N", 0.0, 0.0, 0.0731], ["N", 0.1667, 0.3333, 0.0731], ["N", 0.3333, 0.6667, 0.0731], ["N", 0.3333, 0.1667, 0.0731], ["N", 0.5, 0.5, 0.0731], ["N", 0.6667, 0.8333, 0.0731], ["N", 0.5, 0.0, 0.0731], ["N", 0.6667, 0.3333, 0.0731], ["N", 0.8333, 0.6667, 0.0731], ["N", 0.8333, 0.1667, 0.0731], ["Ga", 0.0, 0.5, 0.1173], ["Ga", 0.1667, 0.8333, 0.1173], ["Ga", 0.0, 0.0, 0.1173], ["Ga", 0.1667, 0.3333, 0.1173], ["Ga", 0.3333, 0.6667, 0.1173], ["Ga", 0.3333, 0.1667, 0.1173], ["Ga", 0.5, 0.5, 0.1173], ["Ga", 0.6667, 0.8333, 0.1173], ["Ga", 0.5, 0.0, 0.1173], ["Ga", 0.6667, 0.3333, 0.1173], ["Ga", 0.8333, 0.6667, 0.1173], ["Ga", 0.8333, 0.1667, 0.1173], ["N", 0.1667, 0.6667, 0.1318], ["N", 0.3333, 1.0, 0.1318], ["N", 0.1667, 0.1667, 0.1318], ["N", 0.3333, 0.5, 0.1318], ["N", 0.5, 0.8333, 0.1318], ["N", 0.5, 0.3333, 0.1318], ["N", 0.6667, 0.6667, 0.1318], ["N", 0.8333, 1.0, 0.1318], ["N", 0.6667, 0.1667, 0.1318], ["N", 0.8333, 0.5, 0.1318], ["N", 0.0, 0.8333, 0.1318], ["N", 1.0, 0.3333, 0.1318], ["Ga", 0.1667, 0.6667, 0.176], ["Ga", 0.3333, 1.0, 0.176], ["Ga", 0.1667, 0.1667, 0.176], ["Ga", 0.3333, 0.5, 0.176], ["Ga", 0.5, 0.8333, 0.176], ["Ga", 0.5, 0.3333, 0.176], ["Ga", 0.6667, 0.6667, 0.176], ["Ga", 0.8333, 1.0, 0.176], ["Ga", 0.6667, 0.1667, 0.176], ["Ga", 0.8333, 0.5, 0.176], ["Ga", 0.0, 0.8333, 0.176], ["Ga", 1.0, 0.3333, 0.176], ["N", 0.0, 0.5, 0.1904], ["N", 0.1667, 0.8333, 0.1904], ["N", 0.0, 0.0, 0.1904], ["N", 0.1667, 0.3333, 0.1904], ["N", 0.3333, 0.6667, 0.1904], ["N", 0.3333, 0.1667, 0.1904], ["N", 0.5, 0.5, 0.1904], ["N", 0.6667, 0.8333, 0.1904], ["N", 0.5, 0.0, 0.1904], ["N", 0.6667, 0.3333, 0.1904], ["N", 0.8333, 0.6667, 0.1904], ["N", 0.8333, 0.1667, 0.1904], ["Ga", 0.0, 0.5, 0.2346], ["Ga", 0.1667, 0.8333, 0.2346], ["Ga", 0.0, 0.0, 0.2346], ["Ga", 0.1667, 0.3333, 0.2346], ["Ga", 0.3333, 0.6667, 0.2346], ["Ga", 0.3333, 0.1667, 0.2346], ["Ga", 0.5, 0.5, 0.2346], ["Ga", 0.6667, 0.8333, 0.2346], ["Ga", 0.5, 0.0, 0.2346], ["Ga", 0.6667, 0.3333, 0.2346], ["Ga", 0.8333, 0.6667, 0.2346], ["Ga", 0.8333, 0.1667, 0.2346], ["N", 0.1667, 0.6667, 0.2491], ["N", 0.3333, 1.0, 0.2491], ["N", 0.1667, 0.1667, 0.2491], ["N", 0.3333, 0.5, 0.2491], ["N", 0.5, 0.8333, 0.2491], ["N", 0.5, 0.3333, 0.2491], ["N", 0.6667, 0.6667, 0.2491], ["N", 0.8333, 1.0, 0.2491], ["N", 0.6667, 0.1667, 0.2491], ["N", 0.8333, 0.5, 0.2491], ["N", 0.0, 0.8333, 0.2491], ["N", 1.0, 0.3333, 0.2491], ["H", 0.3333, 1.0, 0.2721], ["H", 0.1667, 0.1667, 0.2721], ["H", 0.3333, 0.5, 0.2721], ["H", 0.5, 0.8333, 0.2721], ["H", 0.6667, 0.6667, 0.2721], ["H", 0.6667, 0.1667, 0.2721], ["H", 0.8333, 0.5, 0.2721], ["H", 0.0, 0.8333, 0.2721], ["H", 1.0, 0.3333, 0.2721], ["O", 0.985, 0.2746, 0.7812], ["O", 0.659, 0.2139, 0.9052], ["Hf", 0.4944, 0.548, 0.755], ["O", 0.7495, 0.0352, 0.8512], ["Hf", 0.015, 0.6608, 0.9352], ["O", 0.4702, 0.3667, 0.7286], ["O", 0.3251, 0.1227, 0.7999], ["Hf", 0.8257, 0.5944, 0.7604], ["O", 0.6705, 0.3303, 0.6743], ["O", 0.8326, 0.8353, 0.8482], ["Hf", 0.6687, 0.6656, 0.9347], ["N", 0.5516, 0.6348, 0.8481], ["O", 0.6492, 0.967, 0.9061], ["O", 0.739, 0.4058, 0.7334], ["Hf", 0.278, 0.9146, 0.8155], ["O", 0.0871, 0.2432, 0.7243], ["O", 0.6853, 0.6229, 0.7306], ["O", 0.9215, 0.9423, 0.7321], ["N", 0.2436, 0.6865, 0.9116], ["Al", 0.9111, 0.4595, 0.8272], ["Hf", 0.052, 0.9307, 0.7643], ["O", 0.2389, 0.736, 0.8383], ["O", 0.4091, 0.3078, 0.8419], ["O", 0.8243, 0.5394, 0.8447], ["Hf", 0.3772, 0.6593, 0.8265], ["O", 0.1708, 0.8316, 0.7764], ["Hf", 0.4294, 0.4533, 0.874], ["O", 0.7013, 0.8488, 0.9577], ["O", 0.9777, 0.7427, 0.7339], ["Hf", 0.5078, 0.831, 0.6994], ["O", 0.3921, 0.2488, 0.9068], ["O", 0.8414, 0.6625, 0.9554], ["O", 0.6428, 0.5382, 0.7845], ["O", 0.052, 0.0707, 0.7935], ["Hf", 0.4213, 0.2111, 0.759], ["O", 0.0527, 0.5054, 0.9586], ["O", 0.1995, 0.3441, 0.9609], ["Hf", 0.4786, 0.1528, 0.9322], ["O", 0.3148, 0.4753, 0.7247], ["N", 0.3146, 0.3597, 0.7784], ["Hf", 0.6819, 0.1958, 0.704], ["O", 0.811, 0.6507, 0.6745], ["O", 0.6258, 0.2716, 0.8556], ["O", 0.8177, 0.1636, 0.9579], ["Hf", 0.2164, 0.2149, 0.9298], ["O", 0.6695, 0.9888, 0.7246], ["Al", 0.8061, 0.2832, 0.9313], ["O", 0.5267, 0.5218, 0.9595], ["O", 0.3347, 0.6782, 0.674], ["Hf", 0.6504, 0.4818, 0.6984], ["O", 0.8435, 0.2431, 0.7312], ["Hf", 0.2287, 0.2365, 0.8152], ["Hf", 0.6584, 0.8237, 0.8728], ["Hf", 0.2226, 0.8114, 0.8793], ["O", 0.0147, 0.0563, 0.9578], ["O", 0.5233, 0.6926, 0.9089], ["O", 0.4873, 0.8357, 0.8579], ["Hf", 0.8623, 0.0353, 0.9294], ["O", 0.4089, 0.9766, 0.8997], ["O", 0.0204, 0.4628, 0.8567], ["Al", 0.5052, 0.2241, 0.8253], ["O", 0.1482, 0.8113, 0.9604], ["N", 0.1728, 0.9435, 0.8502], ["O", 0.0493, 0.1995, 0.8408], ["Hf", 0.0731, 0.3345, 0.8734], ["N", 0.1418, 0.8607, 0.6781], ["O", 0.3284, 0.165, 0.6767], ["O", 0.7504, 0.8973, 0.7965], ["O", 0.1888, 0.3573, 0.6729], ["Hf", 0.2242, 0.5208, 0.9371], ["O", 0.3368, 0.8363, 0.726], ["Hf", 0.5933, 0.8863, 0.7697], ["O", 0.4102, 0.8486, 0.7869], ["Hf", 0.8711, 0.1069, 0.8118], ["O", 0.8936, 0.7623, 0.7884], ["O", 0.9232, 0.2351, 0.907], ["O", 0.2752, 0.4559, 0.8432], ["O", 0.4679, 0.0477, 0.8334], ["O", 0.3754, 0.6767, 0.9613], ["Hf", 0.3126, 0.9899, 0.7042], ["O", 0.8116, 0.1532, 0.6756], ["Al", 0.2511, 0.7304, 0.7605], ["O", 0.5896, 0.2642, 0.7885], ["Hf", 0.9585, 0.8279, 0.6957], ["N", 0.2354, 0.0765, 0.7352], ["O", 0.5093, 0.1342, 0.7299], ["Hf", 0.003, 0.9077, 0.8751], ["N", 0.0294, 0.7615, 0.8964], ["Hf", 0.7102, 0.7062, 0.8134], ["O", 0.4868, 0.4629, 0.6751], ["O", 0.0142, 0.4928, 0.674], ["Hf", 0.8953, 0.0929, 0.7113], ["Hf", 0.1763, 0.5198, 0.6956], ["O", 0.5218, 0.6826, 0.7917], ["O", 0.8719, 0.458, 0.916], ["Hf", 0.7407, 0.4375, 0.882], ["Hf", 0.2779, 0.2858, 0.7041], ["O", 0.9694, 0.008, 0.6762], ["O", 0.5109, 0.7286, 0.7369], ["N", 0.2472, 0.3965, 0.9026], ["O", 0.0587, 0.0865, 0.9008], ["O", 0.2447, 0.5871, 0.7872], ["O", 0.4788, 0.9853, 0.9572], ["O", 0.4996, 0.0062, 0.6777], ["O", 0.6538, 0.2911, 0.9568], ["O", 0.9045, 0.4973, 0.7872], ["Hf", 0.5972, 0.0683, 0.8685], ["Hf", 0.1615, 0.407, 0.7619], ["O", 0.6288, 0.5195, 0.8974], ["O", 0.826, 0.2767, 0.8194], ["O", 0.7069, 0.0855, 0.7823], ["O", 0.3259, 0.1527, 0.9596], ["Hf", 0.7852, 0.289, 0.7733], ["Hf", 0.4538, 0.8305, 0.9268], ["O", 0.6446, 0.8217, 0.6737], ["O", 0.138, 0.5628, 0.7373], ["O", 0.812, 0.8514, 0.9058]]}, "structure_after_r2scan": {"lattice_angstrom": [[9.567, 5.524, 0.0], [-9.567, 5.524, 0.0], [0.0, 0.0, 44.276]], "sites_fractional": [["Ga", 0.9971, 0.4987, 0.6334], ["Ga", 0.1589, 0.8342, 0.6367], ["Ga", 0.994, 0.0033, 0.6342], ["Ga", 0.1644, 0.3342, 0.6319], ["Ga", 0.3308, 0.6693, 0.6314], ["Ga", 0.3309, 0.1658, 0.6345], ["Ga", 0.4935, 0.4964, 0.6339], ["Ga", 0.6634, 0.8315, 0.6331], ["Ga", 0.4968, 0.0006, 0.634], ["Ga", 0.6629, 0.3308, 0.632], ["Ga", 0.826, 0.6623, 0.6317], ["Ga", 0.8289, 0.1644, 0.6341], ["N", 0.1627, 0.67, 0.6194], ["N", 0.3294, 0.9985, 0.6202], ["N", 0.1641, 0.1657, 0.6197], ["N", 0.3316, 0.502, 0.6185], ["N", 0.4977, 0.8359, 0.6188], ["N", 0.4962, 0.3308, 0.6188], ["N", 0.6599, 0.6629, 0.6188], ["N", 0.8284, 0.9996, 0.6188], ["N", 0.6632, 0.1647, 0.6192], ["N", 0.8305, 0.4979, 0.6188], ["N", 0.9925, 0.8338, 0.6198], ["N", 0.9953, 0.33, 0.6189], ["Ga", 0.1659, 0.6679, 0.5754], ["Ga", 0.3327, 0.9995, 0.5759], ["Ga", 0.1665, 0.1661, 0.5753], ["Ga", 0.3337, 0.5005, 0.5747], ["Ga", 0.5001, 0.8343, 0.5749], ["Ga", 0.4992, 0.3328, 0.575], ["Ga", 0.6655, 0.6661, 0.575], ["Ga", 0.833, 0.0002, 0.5751], ["Ga", 0.6663, 0.1659, 0.5751], ["Ga", 0.8334, 0.4998, 0.5748], ["Ga", 0.9997, 0.8339, 0.5756], ["Ga", 0.9991, 0.3326, 0.575], ["N", 0.0, 0.5, 0.5606], ["N", 0.1667, 0.8333, 0.5606], ["N", 0.0, 0.0, 0.5606], ["N", 0.1667, 0.3333, 0.5606], ["N", 0.3333, 0.6667, 0.5606], ["N", 0.3333, 0.1667, 0.5606], ["N", 0.5, 0.5, 0.5606], ["N", 0.6667, 0.8333, 0.5606], ["N", 0.5, 0.0, 0.5606], ["N", 0.6667, 0.3333, 0.5606], ["N", 0.8333, 0.6667, 0.5606], ["N", 0.8333, 0.1667, 0.5606], ["Ga", 0.0, 0.5, 0.5164], ["Ga", 0.1667, 0.8333, 0.5164], ["Ga", 0.0, 0.0, 0.5164], ["Ga", 0.1667, 0.3333, 0.5164], ["Ga", 0.3333, 0.6667, 0.5164], ["Ga", 0.3333, 0.1667, 0.5164], ["Ga", 0.5, 0.5, 0.5164], ["Ga", 0.6667, 0.8333, 0.5164], ["Ga", 0.5, 0.0, 0.5164], ["Ga", 0.6667, 0.3333, 0.5164], ["Ga", 0.8333, 0.6667, 0.5164], ["Ga", 0.8333, 0.1667, 0.5164], ["N", 0.1667, 0.6667, 0.5019], ["N", 0.3333, 1.0, 0.5019], ["N", 0.1667, 0.1667, 0.5019], ["N", 0.3333, 0.5, 0.5019], ["N", 0.5, 0.8333, 0.5019], ["N", 0.5, 0.3333, 0.5019], ["N", 0.6667, 0.6667, 0.5019], ["N", 0.8333, 1.0, 0.5019], ["N", 0.6667, 0.1667, 0.5019], ["N", 0.8333, 0.5, 0.5019], ["N", 0.0, 0.8333, 0.5019], ["N", 1.0, 0.3333, 0.5019], ["Ga", 0.1667, 0.6667, 0.4577], ["Ga", 0.3333, 1.0, 0.4577], ["Ga", 0.1667, 0.1667, 0.4577], ["Ga", 0.3333, 0.5, 0.4577], ["Ga", 0.5, 0.8333, 0.4577], ["Ga", 0.5, 0.3333, 0.4577], ["Ga", 0.6667, 0.6667, 0.4577], ["Ga", 0.8333, 1.0, 0.4577], ["Ga", 0.6667, 0.1667, 0.4577], ["Ga", 0.8333, 0.5, 0.4577], ["Ga", 0.0, 0.8333, 0.4577], ["Ga", 1.0, 0.3333, 0.4577], ["N", 0.0, 0.5, 0.4433], ["N", 0.1667, 0.8333, 0.4433], ["N", 0.0, 0.0, 0.4433], ["N", 0.1667, 0.3333, 0.4433], ["N", 0.3333, 0.6667, 0.4433], ["N", 0.3333, 0.1667, 0.4433], ["N", 0.5, 0.5, 0.4433], ["N", 0.6667, 0.8333, 0.4433], ["N", 0.5, 0.0, 0.4433], ["N", 0.6667, 0.3333, 0.4433], ["N", 0.8333, 0.6667, 0.4433], ["N", 0.8333, 0.1667, 0.4433], ["Ga", 0.0, 0.5, 0.3991], ["Ga", 0.1667, 0.8333, 0.3991], ["Ga", 0.0, 0.0, 0.3991], ["Ga", 0.1667, 0.3333, 0.3991], ["Ga", 0.3333, 0.6667, 0.3991], ["Ga", 0.3333, 0.1667, 0.3991], ["Ga", 0.5, 0.5, 0.3991], ["Ga", 0.6667, 0.8333, 0.3991], ["Ga", 0.5, 0.0, 0.3991], ["Ga", 0.6667, 0.3333, 0.3991], ["Ga", 0.8333, 0.6667, 0.3991], ["Ga", 0.8333, 0.1667, 0.3991], ["N", 0.1667, 0.6667, 0.3846], ["N", 0.3333, 1.0, 0.3846], ["N", 0.1667, 0.1667, 0.3846], ["N", 0.3333, 0.5, 0.3846], ["N", 0.5, 0.8333, 0.3846], ["N", 0.5, 0.3333, 0.3846], ["N", 0.6667, 0.6667, 0.3846], ["N", 0.8333, 1.0, 0.3846], ["N", 0.6667, 0.1667, 0.3846], ["N", 0.8333, 0.5, 0.3846], ["N", 0.0, 0.8333, 0.3846], ["N", 1.0, 0.3333, 0.3846], ["H", 0.3333, 1.0, 0.3616], ["H", 0.1667, 0.1667, 0.3616], ["H", 0.3333, 0.5, 0.3616], ["H", 0.5, 0.8333, 0.3616], ["H", 0.6667, 0.6667, 0.3616], ["H", 0.6667, 0.1667, 0.3616], ["H", 0.8333, 0.5, 0.3616], ["H", 0.0, 0.8333, 0.3616], ["H", 1.0, 0.3333, 0.3616], ["Ga", 0.0115, 0.5005, 0.0005], ["Ga", 0.1692, 0.8342, 0.0008], ["Ga", 0.0043, 0.0066, 0.9988], ["Ga", 0.1719, 0.3323, 0.0022], ["Ga", 0.3425, 0.6708, 0.0028], ["Ga", 0.3347, 0.1648, 0.0015], ["Ga", 0.5037, 0.5015, 0.0003], ["Ga", 0.675, 0.8367, 0.9998], ["Ga", 0.5015, 0.9994, 0.9996], ["Ga", 0.6673, 0.3303, 0.9982], ["Ga", 0.8387, 0.6684, 0.9986], ["Ga", 0.8327, 0.1664, 1.0], ["N", 0.1731, 0.668, 0.0155], ["N", 0.3364, 0.9992, 0.015], ["N", 0.1704, 0.1662, 0.0156], ["N", 0.338, 0.5014, 0.0156], ["N", 0.509, 0.8381, 0.0147], ["N", 0.5037, 0.3337, 0.014], ["N", 0.6732, 0.6689, 0.0143], ["N", 0.8379, 0.0037, 0.0145], ["N", 0.6669, 0.1658, 0.0146], ["N", 0.8389, 0.499, 0.0122], ["N", 0.0009, 0.8373, 0.0137], ["N", 0.0024, 0.3309, 0.0145], ["Ga", 0.1673, 0.6669, 0.0591], ["Ga", 0.3339, 0.9997, 0.0587], ["Ga", 0.1667, 0.1659, 0.0591], ["Ga", 0.3343, 0.5001, 0.0592], ["Ga", 0.502, 0.8349, 0.0587], ["Ga", 0.5009, 0.3336, 0.0582], ["Ga", 0.6679, 0.6674, 0.0583], ["Ga", 0.8341, 0.0005, 0.0583], ["Ga", 0.6664, 0.1665, 0.0584], ["Ga", 0.8337, 0.4998, 0.0576], ["Ga", 0.9995, 0.8341, 0.058], ["Ga", 0.9998, 0.3327, 0.0587], ["N", 0.0, 0.5, 0.0731], ["N", 0.1667, 0.8333, 0.0731], ["N", 0.0, 0.0, 0.0731], ["N", 0.1667, 0.3333, 0.0731], ["N", 0.3333, 0.6667, 0.0731], ["N", 0.3333, 0.1667, 0.0731], ["N", 0.5, 0.5, 0.0731], ["N", 0.6667, 0.8333, 0.0731], ["N", 0.5, 0.0, 0.0731], ["N", 0.6667, 0.3333, 0.0731], ["N", 0.8333, 0.6667, 0.0731], ["N", 0.8333, 0.1667, 0.0731], ["Ga", 0.0, 0.5, 0.1173], ["Ga", 0.1667, 0.8333, 0.1173], ["Ga", 0.0, 0.0, 0.1173], ["Ga", 0.1667, 0.3333, 0.1173], ["Ga", 0.3333, 0.6667, 0.1173], ["Ga", 0.3333, 0.1667, 0.1173], ["Ga", 0.5, 0.5, 0.1173], ["Ga", 0.6667, 0.8333, 0.1173], ["Ga", 0.5, 0.0, 0.1173], ["Ga", 0.6667, 0.3333, 0.1173], ["Ga", 0.8333, 0.6667, 0.1173], ["Ga", 0.8333, 0.1667, 0.1173], ["N", 0.1667, 0.6667, 0.1318], ["N", 0.3333, 1.0, 0.1318], ["N", 0.1667, 0.1667, 0.1318], ["N", 0.3333, 0.5, 0.1318], ["N", 0.5, 0.8333, 0.1318], ["N", 0.5, 0.3333, 0.1318], ["N", 0.6667, 0.6667, 0.1318], ["N", 0.8333, 1.0, 0.1318], ["N", 0.6667, 0.1667, 0.1318], ["N", 0.8333, 0.5, 0.1318], ["N", 0.0, 0.8333, 0.1318], ["N", 1.0, 0.3333, 0.1318], ["Ga", 0.1667, 0.6667, 0.176], ["Ga", 0.3333, 1.0, 0.176], ["Ga", 0.1667, 0.1667, 0.176], ["Ga", 0.3333, 0.5, 0.176], ["Ga", 0.5, 0.8333, 0.176], ["Ga", 0.5, 0.3333, 0.176], ["Ga", 0.6667, 0.6667, 0.176], ["Ga", 0.8333, 1.0, 0.176], ["Ga", 0.6667, 0.1667, 0.176], ["Ga", 0.8333, 0.5, 0.176], ["Ga", 0.0, 0.8333, 0.176], ["Ga", 1.0, 0.3333, 0.176], ["N", 0.0, 0.5, 0.1904], ["N", 0.1667, 0.8333, 0.1904], ["N", 0.0, 0.0, 0.1904], ["N", 0.1667, 0.3333, 0.1904], ["N", 0.3333, 0.6667, 0.1904], ["N", 0.3333, 0.1667, 0.1904], ["N", 0.5, 0.5, 0.1904], ["N", 0.6667, 0.8333, 0.1904], ["N", 0.5, 0.0, 0.1904], ["N", 0.6667, 0.3333, 0.1904], ["N", 0.8333, 0.6667, 0.1904], ["N", 0.8333, 0.1667, 0.1904], ["Ga", 0.0, 0.5, 0.2346], ["Ga", 0.1667, 0.8333, 0.2346], ["Ga", 0.0, 0.0, 0.2346], ["Ga", 0.1667, 0.3333, 0.2346], ["Ga", 0.3333, 0.6667, 0.2346], ["Ga", 0.3333, 0.1667, 0.2346], ["Ga", 0.5, 0.5, 0.2346], ["Ga", 0.6667, 0.8333, 0.2346], ["Ga", 0.5, 0.0, 0.2346], ["Ga", 0.6667, 0.3333, 0.2346], ["Ga", 0.8333, 0.6667, 0.2346], ["Ga", 0.8333, 0.1667, 0.2346], ["N", 0.1667, 0.6667, 0.2491], ["N", 0.3333, 1.0, 0.2491], ["N", 0.1667, 0.1667, 0.2491], ["N", 0.3333, 0.5, 0.2491], ["N", 0.5, 0.8333, 0.2491], ["N", 0.5, 0.3333, 0.2491], ["N", 0.6667, 0.6667, 0.2491], ["N", 0.8333, 1.0, 0.2491], ["N", 0.6667, 0.1667, 0.2491], ["N", 0.8333, 0.5, 0.2491], ["N", 0.0, 0.8333, 0.2491], ["N", 1.0, 0.3333, 0.2491], ["H", 0.3333, 1.0, 0.2721], ["H", 0.1667, 0.1667, 0.2721], ["H", 0.3333, 0.5, 0.2721], ["H", 0.5, 0.8333, 0.2721], ["H", 0.6667, 0.6667, 0.2721], ["H", 0.6667, 0.1667, 0.2721], ["H", 0.8333, 0.5, 0.2721], ["H", 0.0, 0.8333, 0.2721], ["H", 1.0, 0.3333, 0.2721], ["O", 0.9847, 0.2698, 0.7823], ["O", 0.6587, 0.2125, 0.9053], ["Hf", 0.4906, 0.5461, 0.755], ["O", 0.7449, 0.0285, 0.8511], ["Hf", 0.0156, 0.6603, 0.9348], ["O", 0.4671, 0.3644, 0.7286], ["O", 0.323, 0.1196, 0.8], ["Hf", 0.8216, 0.5892, 0.7606], ["O", 0.6675, 0.3289, 0.6743], ["O", 0.8279, 0.8289, 0.8481], ["Hf", 0.6687, 0.6634, 0.9343], ["N", 0.5456, 0.6311, 0.8482], ["O", 0.6484, 0.9661, 0.9064], ["O", 0.7355, 0.4012, 0.7331], ["Hf", 0.275, 0.9102, 0.8148], ["O", 0.0829, 0.2387, 0.7248], ["O", 0.6822, 0.6197, 0.7309], ["O", 0.918, 0.9394, 0.7322], ["N", 0.2412, 0.6862, 0.9119], ["Al", 0.9116, 0.4554, 0.8279], ["Hf", 0.0465, 0.9256, 0.7643], ["O", 0.2371, 0.7327, 0.8376], ["O", 0.4056, 0.302, 0.8418], ["O", 0.8255, 0.5343, 0.8458], ["Hf", 0.3719, 0.652, 0.8268], ["O", 0.167, 0.8273, 0.7756], ["Hf", 0.4261, 0.4464, 0.8741], ["O", 0.7037, 0.8475, 0.958], ["O", 0.9715, 0.7378, 0.7337], ["Hf", 0.5071, 0.8311, 0.6995], ["O", 0.3912, 0.2488, 0.9067], ["O", 0.8412, 0.6614, 0.9555], ["O", 0.6387, 0.5342, 0.7845], ["O", 0.0481, 0.0645, 0.7936], ["Hf", 0.4196, 0.2096, 0.7592], ["O", 0.0524, 0.5029, 0.9587], ["O", 0.2016, 0.3447, 0.9611], ["Hf", 0.4782, 0.1522, 0.932], ["O", 0.3104, 0.4716, 0.7247], ["N", 0.3111, 0.3561, 0.7782], ["Hf", 0.6824, 0.1982, 0.7049], ["O", 0.809, 0.6493, 0.6744], ["O", 0.6203, 0.2655, 0.8555], ["O", 0.8174, 0.163, 0.9581], ["Hf", 0.2147, 0.2138, 0.9298], ["O", 0.6668, 0.9883, 0.7248], ["Al", 0.8055, 0.2816, 0.9313], ["O", 0.5287, 0.5217, 0.9597], ["O", 0.3351, 0.6764, 0.674], ["Hf", 0.6468, 0.4801, 0.6986], ["O", 0.8418, 0.24, 0.7323], ["Hf", 0.2255, 0.2335, 0.8152], ["Hf", 0.6545, 0.8193, 0.873], ["Hf", 0.2229, 0.8106, 0.8788], ["O", 0.0139, 0.0564, 0.958], ["O", 0.5221, 0.6916, 0.9097], ["O", 0.4815, 0.8315, 0.8595], ["Hf", 0.8606, 0.0327, 0.9291], ["O", 0.4079, 0.9767, 0.9], ["O", 0.0226, 0.4594, 0.8569], ["Al", 0.4992, 0.2167, 0.8253], ["O", 0.1458, 0.8078, 0.961], ["N", 0.1699, 0.9386, 0.8497], ["O", 0.0449, 0.1882, 0.8416], ["Hf", 0.0711, 0.3279, 0.8732], ["N", 0.1391, 0.8585, 0.6783], ["O", 0.327, 0.1643, 0.6766], ["O", 0.7488, 0.8931, 0.7957], ["O", 0.1848, 0.3535, 0.6733], ["Hf", 0.224, 0.5204, 0.9367], ["O", 0.3345, 0.8334, 0.7256], ["Hf", 0.5903, 0.8839, 0.7697], ["O", 0.4068, 0.8464, 0.7861], ["Hf", 0.8695, 0.0998, 0.8121], ["O", 0.8901, 0.7566, 0.7886], ["O", 0.9215, 0.2335, 0.9071], ["O", 0.2701, 0.4457, 0.8428], ["O", 0.4641, 0.0412, 0.8332], ["O", 0.3751, 0.6766, 0.9611], ["Hf", 0.3116, 0.9887, 0.7041], ["O", 0.81, 0.1537, 0.676], ["Al", 0.2482, 0.7265, 0.7601], ["O", 0.5873, 0.2605, 0.7888], ["Hf", 0.9558, 0.8248, 0.6958], ["N", 0.2335, 0.0758, 0.7349], ["O", 0.5067, 0.1326, 0.7299], ["Hf", 0.0018, 0.9068, 0.8745], ["N", 0.0338, 0.7667, 0.8969], ["Hf", 0.7058, 0.7027, 0.8132], ["O", 0.4869, 0.4644, 0.6749], ["O", 0.0151, 0.4931, 0.6738], ["Hf", 0.8914, 0.0895, 0.7115], ["Hf", 0.1761, 0.5189, 0.6957], ["O", 0.5184, 0.6804, 0.7919], ["O", 0.8693, 0.4567, 0.9164], ["Hf", 0.736, 0.4305, 0.8823], ["Hf", 0.2727, 0.28, 0.7049], ["O", 0.9674, 0.0061, 0.6763], ["O", 0.508, 0.7262, 0.7366], ["N", 0.2459, 0.394, 0.9024], ["O", 0.0559, 0.0846, 0.901], ["O", 0.2436, 0.5841, 0.787], ["O", 0.4783, 0.9852, 0.9574], ["O", 0.497, 0.0045, 0.6776], ["O", 0.6529, 0.2896, 0.957], ["O", 0.9005, 0.4924, 0.7878], ["Hf", 0.5941, 0.0644, 0.8684], ["Hf", 0.1574, 0.4027, 0.7619], ["O", 0.6276, 0.5178, 0.8972], ["O", 0.8258, 0.2726, 0.8203], ["O", 0.7038, 0.0809, 0.7833], ["O", 0.3262, 0.1522, 0.9596], ["Hf", 0.7822, 0.2835, 0.7745], ["Hf", 0.4522, 0.8299, 0.9266], ["O", 0.6453, 0.8238, 0.6738], ["O", 0.1356, 0.5609, 0.7372], ["O", 0.8103, 0.8486, 0.9057]]}, "definitions": "The barrier for holes is the channel's valence edge less the insulator's, and that for electrons is the insulator's conduction edge less the channel's. By our own rule, the glass's valence edge passes over one filled level for every 20 anions, which in oxides usually puts it 0.2 to 0.7 eV under the highest, and with nitrogen can put it further. Its conduction edge passes over up to as many empty levels that are spread over fewer than ten atoms.", "run_times": ["r²SCAN and HSE06 on the channel's crystal (4 atoms): 11 s on 16 vCPUs (Intel Xeon).", "melt, quench and vibrations of the glass with PET-MAD, 6 runs (103 atoms): 1,560 to 2,195 s each on 4 vCPUs (AMD EPYC).", "r²SCAN relaxation of the glass in the DFT code, 6 runs (103 atoms): 261 to 811 s each on 16 vCPUs (Intel Xeon).", "levels of the glass in the DFT code, once with HSE06 and twice with dielectric-dependent PBE0, 6 runs (103 atoms): 676 to 2,539 s each on 16 vCPUs (Intel Xeon).", "melt and quench of the insulator on the channel with PET-MAD, 10 runs (285 atoms): 1,154 to 3,133 s each on 16 vCPUs (AMD EPYC).", "r²SCAN relaxation of the stack in the DFT code, 10 runs (375 atoms): 382 to 754 s each on 16 vCPUs (Intel Xeon)."]}